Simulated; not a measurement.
{"formula": "Ba3NiRuSbO9", "space_group": "P-3m1", "property": "orbital make-up of the electronic states", "method": {"name": "r²SCAN+U (U = 2.4 eV on Ni), with Löwdin's projections of the states", "program": "our DFT code", "known_error": "In our tests on eleven compounds of Cr to Ni, VASP's U, which acts on other orbitals than our DFT code's, gave the d states 1 to 9 points more of the valence edge, in one made the lowest empty state another band's, and moved the d states' centre up by up to 0.4 eV and the anion's p down by up to 0.6 in the five where those were compared, while another choice of orbitals often changes a share by 10 to 60% of itself."}, "notes": ["Our DFT code projects the states on free atoms' orbitals, made orthogonal by Löwdin's method, and our own script averages over energy, so counts and shares are approximate.", "A shell's centre is the mean energy of the middle 80% of its filled states, over all its element's atoms, and its marks are the means around their 10% and 90% points. Its count includes its share of the bonds, so a formally empty shell has one too.", "What a shell has below the lowest energy that is counted, as in the 2s bands of N, O and F, is left out, so its count can be short.", "Energies are from the valence-band top, and states are counted down to −12 eV, or −17 for Ba 5p and Sb 5s. A shell may have gaps between its marks, so its centre is a mean and needn't be a level. Weight in a distant band can pull a mark far out, and the centre too.", "The U lowers the filled states of the shell that it acts on and raises the empty ones, so these figures depend on its size.", "The shares of the highest filled and the lowest empty state are means over any states that are degenerate with them. Those within 0.3 eV can differ, since a flatter band nearby can outweigh that state.", "The rest of the states lies in shells that aren't named, such as most elements' outer s, or in no orbital, as between the atoms. Most metals' empty p shells aren't projected on, so their neighbours' counts and shares take in part of that weight.", "The empty d shell of Ba is projected on for the shares, and not for the counts.", "The d shell of Ba is wide enough to take in part of the neighbours' states, so its weight in the filled states can be too high.", "These states are calculated without spin–orbit coupling, which would split Ba 5p and Sb 5p.", "The remaining notes are on the crystal's structure and ground state.", "The magnetic orders were compared without spin–orbit coupling, which is strong on Ru, and can change which is lowest.", "r²SCAN+U can choose the wrong magnetic order, or give one to a crystal that really has none."], "caution": "The crystal's structure or ground state is in some doubt; see the notes after the results.", "structure": {"cell": {"a": 5.808, "c": 14.293}, "sites": [["Ba", "2c", 0, 0, 0.2498], ["Ba", "2d", "1/3", "2/3", 0.0865], ["Ba", "2d", "1/3", "2/3", 0.4081], ["Ni", "1a", 0, 0, 0], ["Ni", "1b", 0, 0, 0.5], ["Ru", "2d", "1/3", "2/3", 0.6485], ["Sb", "2d", "1/3", "2/3", 0.8445], ["O", "6i", 0.1711, 0.8289, 0.5812], ["O", "6i", 0.1686, 0.8314, 0.9146], ["O", "6i", 0.4827, 0.5173, 0.7464]], "relaxed_in": "r²SCAN+U (U = 2.4 eV on Ni)", "starting_structure": "a calculated one from the Materials Project"}, "values": {"filled_shells": {"Ba 5p": {"electrons_per_atom": 5.9, "centre_eV": -11.21, "lower_mark_eV": -11.5, "upper_mark_eV": -10.2}, "Ni 3d": {"electrons_per_atom": 8.1, "centre_eV": -3.29, "lower_mark_eV": -5.6, "upper_mark_eV": -1.2}, "Ru 4d": {"electrons_per_atom": 5.7, "centre_eV": -4.16, "lower_mark_eV": -6.2, "upper_mark_eV": -0.3}, "Sb 5s": {"electrons_per_atom": 0.7, "centre_eV": -8.29, "lower_mark_eV": -8.6, "upper_mark_eV": -5.9}, "Sb 5p": {"electrons_per_atom": 1.1, "centre_eV": -4.93, "lower_mark_eV": -6.6, "upper_mark_eV": -2.7}, "O 2p": {"electrons_per_atom": 5.1, "centre_eV": -2.77, "lower_mark_eV": -5.8, "upper_mark_eV": -1.1}}, "shares_within_0.3_eV_of_the_valence_band_top_percent": {"O 2p": 55, "Ru 4d": 38, "Ba 5d": 3, "Ni 3d": 2, "the rest": 2}, "shares_within_0.3_eV_of_the_conduction_band_bottom_percent": {"Ru 4d": 58, "O 2p": 34, "Ba 5d": 3, "Ni 3d": 1, "Sb 5s": 1, "the rest": 3}, "shares_of_the_highest_filled_state_percent": {"O 2p": 59, "Ru 4d": 36, "Ba 5d": 2, "Ni 3d": 1, "the rest": 1}, "shares_of_the_lowest_empty_state_percent": {"Ru 4d": 58, "O 2p": 30, "Ba 5d": 4, "Ni 3d": 4, "Sb 5s": 1, "the rest": 3}}, "ground_state": {"method": "r²SCAN+U", "program": "our DFT code", "energy_above_hull_meV_per_atom": 0, "magnetic_order": "antiferromagnetic"}, "notes_on_the_results": {"notes": ["The highest energy at which Ba 5p holds most of the states is −10.88 eV, and the next band begins 2.05 eV above that.", "The remaining notes are on the crystal's structure and ground state.", "In its magnetic order, a distortion shifts atoms by up to 0.09 Å, which is averaged out in the structure that is given.", "The crystal has moments on Ru, which has no U, and in our tests on such compounds the gap in r²SCAN+U was typically a third of HSE06's."]}, "run_times": {"this_property": ["Our DFT code, r²SCAN+U single point with density of states, 2 runs (60 atoms, 45 k-points, 240-point k-mesh for the density of states, spin-polarised): 11 to 17 min each on 16 vCPUs (AMD EPYC).", "Of these, the runs added for the analysis of the shells (methods run: r²SCAN+U) used 4.4 vCPU-hours.", "Of these, the runs added for the analysis of the band edges (methods run: r²SCAN+U) used 3.0 vCPU-hours.", "A calculation may also rest on runs that weren't added for it."]}}